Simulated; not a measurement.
{"formula": "CsRbOs2O8", "space_group": "C2/m", "property": "band gap", "method": {"name": "HSE06, without phonons or spin–orbit coupling", "program": "dft", "known_error": "In our one test on a magnet of a 4d or 5d metal HSE06's gap was about 2 eV wider than the measured one, and in 44 magnetic insulators of 3d metals it missed by 0.7 eV on average."}, "notes": ["Spin–orbit coupling, which is left out, may change this gap.", "An atomic sphere holds only a third to three quarters of a 4d or 5d ion's spin.", "Coordinates of k are in the reciprocal axes of the conventional cell.", "The remaining notes are on the crystal's structure and ground state.", "The magnetic orders were compared without spin–orbit coupling, which is strong on Os, and can change which is lowest.", "r²SCAN+rVV10 can choose the wrong magnetic order, or give one to a crystal that really has none."], "caution": "Some of these results are doubtful; see the notes after them.", "structure": {"cell": {"a": 10.835, "b": 6.119, "c": 8.903, "beta": 90.16}, "sites": [["Cs", "2a", 0, 0, 0], ["Rb", "2c", 0, 0, 0.5], ["Os", "4i", 0.3282, 0, 0.7963], ["O", "4i", 0.1756, 0, 0.7346], ["O", "4i", 0.3217, 0, 0.9918], ["O", "8j", 0.0918, 0.2732, 0.2704]], "relaxed_in": "r²SCAN+rVV10", "starting_structure": "a calculated one from the Alexandria database"}, "values": {"band_gap_eV": 1.5, "gap_type": "direct", "valence_top_at": "zone-boundary point k = (1, 0, 0)", "conduction_bottom_at": "zone-boundary point k = (1, 0, 0)", "least_direct_gap_eV": 1.5, "band_gap_with_spin_orbit_eV": null, "sizes_of_the_largest_moments_within_atomic_spheres_μB": {"Os": 0.33, "O": 0.1}}, "ground_state": {"method": "r²SCAN+rVV10", "program": "dft", "energy_above_hull_meV_per_atom": 85, "band_gap_eV": 0.18, "band_gap_with_spin_orbit_eV": 0.18, "magnetic_order": "ferromagnetic", "kind_of_order_is_decided_in_this_method": false}, "notes_on_the_results": {"notes": ["Both edges belong to the majority spin.", "HSE06 can hold up moments and open a false gap in a compound of a 4d or 5d metal that is really a metal, as many ruthenates and molybdates are.", "HSE06 with spin–orbit coupling isn't set up here for magnets. The change that the coupling makes in r²SCAN+rVV10 would leave a gap of 1.50 eV, but what it does to this partly filled shell there needn't hold in HSE06.", "The remaining notes are on the crystal's structure and ground state.", "The crystal's relaxation began in space group P-3m1 with 12 atoms in the primitive cell, and didn't keep that symmetry.", "The magnetic order is undecided, since the lowest states are too close to rank with confidence."]}, "run_times": {"this_property": ["HSE06 single point with band energies, 2 runs (12 atoms, 30 k-points, spin-polarised): 30 s (bands at 4 k-points) and 30 s (bands at 5 k-points) on 16 vCPUs."]}}